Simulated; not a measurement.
{"formula": "Y5Pt2As", "space_group": "I4/mcm", "property": "electric field gradients and quadrupole couplings", "method": {"name": "r²SCAN", "program": "dft", "known_error": "In our tests on 74 crystals, 83 quadrupole couplings of various elements lay typically 10% from the measured ones, and within 25% four times in five, though small ones can be far off."}, "notes": ["The gradients are for atoms at rest. Vzz is the tensor's principal value of largest size. A coupling is the size of eQVzz/h, for the isotope's tabulated quadrupole moment Q (Stone, IAEA, INDC(NDS)-0833, 2021). A site's number counts its element's sites in the structure's order.", "Spin–orbit coupling is left out, which can move the gradients at and beside Pt. In our tests it moved some heavy elements' by next to nothing, and Bi's in Bi₂Se₃ by over half."], "caution": "Some of these results are doubtful; see the notes after them.", "values": {"sites": {"Y1": {"Vzz_1e21_V_per_m2": 9.81, "asymmetry": 0.0}, "Y2": {"Vzz_1e21_V_per_m2": -4.11, "asymmetry": 0.28}, "Pt": {"Vzz_1e21_V_per_m2": null}, "As": {"Vzz_1e21_V_per_m2": 0.16, "asymmetry": 0.0, "Vzz_axis": "along c (towards a neighbouring Y)", "isotope": "75As", "quadrupole_coupling_size_MHz": 1.22, "highest_NQR_line_MHz": 0.611}}}, "structure": {"cell": {"a": 7.685, "c": 13.253}, "sites": [["Y", "4c", 0, 0, 0], ["Y", "16l", 0.1586, 0.6586, 0.1428], ["Pt", "8h", 0.3624, 0.8624, 0], ["As", "4a", 0, 0, 0.25]], "relaxed_in": "r²SCAN", "starting_structure": "a guess, made by putting other elements into a known structure and scaling its cell"}, "ground_state": {"method": "r²SCAN", "program": "dft", "energy_above_hull_meV_per_atom": 88, "magnetic_order": "none"}, "notes_on_the_results": {"notes": ["In 10²¹ V/m², Vzz comes out as +10.8 (asymmetry 0.43) at Pt. That isn't given as a value, since it's what is left of large parts that cancel, on which our codes have disagreed.", "At As, a coarser mesh of k-points changes the gradient by 6%.", "By Löwdin's projections, As's p orbital along the axis of Vzz holds 1.35 electrons, and the two across it 1.35 each on average. These counts move charge from anions to cations, so they compare only between sites with like neighbours, and to about 0.03 electron. In our tests an imbalance of under 0.2 electron followed the gradient poorly.", "At Y1 and Y2, a coarser mesh of k-points may change the gradient by up to a quarter, or by 0.04 × 10²¹ V/m² where it is small."]}, "run_times": {"this_property": ["r²SCAN single point with electric field gradients (16 atoms, 600 k-points): 11 s on 16 vCPUs (AMD EPYC).", "r²SCAN single point with electric field gradients (16 atoms, 245 k-points): 56 s on 4 vCPUs (Intel Xeon).", "r²SCAN single point (16 atoms, 245 k-points): 54 s on 4 vCPUs (Intel Xeon).", "Together these used 10 vCPU-minutes."]}}